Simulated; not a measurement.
{"subject": "Segregation of Cl in place of Al to the metastable form of the coincidence interface of Al-terminated θ-CuAl2(001) with N-terminated WC-type TaN(0001)", "series": ["Guests in place of Al at the metastable form of the coincidence interface of Al-terminated θ-CuAl2(001) with N-terminated WC-type TaN(0001), in which the guest changes", "Cl in place of Al at the interfaces of CuAl2 (θ phase), in which the other material or the faces that meet changes"], "method": "Plane-wave PAW r²SCAN, at a cutoff of 510 eV, with no spin–orbit coupling, zero-point energy or entropy. The periodic cell has 210 sites and one guest for every 1.08 nm² of the interface, 8.5 Å from its images. Its size is fixed, and its second interface, whose atoms are held, is 13.9 Å away across the CuAl2. The learned potential PET-MAD proposed forms at the interface from 86 starts. r²SCAN relaxed 7 of those forms, mostly the likeliest to be lowest. The perfect crystal, in a cell of 96 sites, was searched likewise. Throughout, the perfect crystal included, the guest replaces one Al atom. It may prefer another sort of site, which isn't compared here. A guest beside a vacancy wasn't tried, and a large one may lie lower there. Nor was it tried on the sites of the TaN or inside that, where it may lie lower. Relaxations ran to 0.015 eV/Å, looser than the program's default, on 4 k-points with a Gaussian smearing of 0.25 eV. Each energy is a single point on 24 k-points, at a smearing of 0.15 eV, with a search for lower electronic states, extrapolated to no smearing. In those the program solves a few k-points and interpolates to the rest, which isn't its default, and the search's trials take a coarser mesh. The other cells' meshes are about as dense. The other methods are such single points on r²SCAN's lowest structures, scaled to their own volume of CuAl2: PBEsol (480 eV, lengths × 1.0011) and RPBE (480 eV, lengths × 1.0199). Neighbours are an element's atoms up to 1.25 times as far as its nearest. A Bader charge is left out where the program warned that the basins are ill-defined. A segregation energy is a form's energy less that of the guest's lowest form in the perfect crystal, so a negative one means that the interface binds it. Whether the guest would dissolve or precipitate isn't tested.", "known_errors": "In our tests on 6 cases at interfaces, twice the area moved the lowest segregation energy by 0.04 eV on average (8% of the mean size, and at most 0.11 eV), and the change in the work of separation by 0.07 eV on average (8% of the mean size, and at most 0.18 eV). Harder searches on other potentials found a form over 0.05 eV lower, in the bulk or at the interface, in none of 20 random cases, and on the faces in 4 of 20. None of those tests had a compound wire or SiO2. ", "lab_check": "Too few measurements could be compared to pass or fail our segregation energies at interfaces. Against the only one, a loosely measured enthalpy at Al's interface with Al₂O₃, r²SCAN bound the guest too weakly, by 57% of the measured size.", "clean_interface": {"method": "r²SCAN", "surface_cells_of_wire_and_partner": [3, 15], "angle_between_their_shortest_lattice_vectors_deg": 15.0, "wire_strain_percent": 0, "partner_principal_strains_percent": [0.1, -3.7], "wire_thickness_A": 13.9, "partner_thickness_A": 9.8, "wire_atoms_in_a_full_layer": 18, "wire_atoms_added_at_the_interface": 15, "wires_outer_layers": [{"atoms": 14, "spacing_from_the_partners_first_layer_A": 1.09}], "pairs_across_the_interface": {"Al-N": {"shortest_A": 1.87, "within_2.3_A": {"pairs_per_nm2": 38.9, "mean_A": 1.99}}, "Al-Ta": {"shortest_A": 2.94, "within_3.49_A": {"pairs_per_nm2": 38.9, "mean_A": 3.05}}, "Cu-N": {"shortest_A": 3.08}, "Cu-Ta": {"shortest_A": 4.49}}, "work_of_separation_J_m2": 5.51, "parted_face": "The faces keep the interface's own arrangement or number of atoms, so they aren't both perfect.", "work_of_adhesion_against_a_perfect_face_J_m2": 4.86, "work_of_parting_one_layer_within_the_wire_J_m2": 2.47, "found_by": "learned potentials' searches over translations and the number of the wire's formula units, with the lowest forms relaxed in r²SCAN. The orientation and termination were chosen, and the interface was kept sharp.", "antisites": "The clean interface already has Cu on or near sites of the crystal's Al (2.6 to 3.1 Å from the plane) and Al on a site of the crystal's Cu (3.6 Å from the plane). Sites here are named by their atoms in the clean cell. So a guest or vacancy in such an atom's place is really on the other sublattice, and its binding includes that antisite's removal, while the other element in its place restores the crystal's order."}, "doubts": ["Some of these results are doubtful; see the notes after them."], "in_the_perfect_crystal": [{"form": "in place of Al", "r²SCAN": {"site_without_the_guest": {"neighbours": "4 Cu at a mean 2.56 Å and 11 Al at a mean 3.04 Å", "Voronoi_volume_A3": 15.6}, "guest_off_that_site_A": 1.29, "guest_to_neighbours_A": {"Al": [2.39, 2.39, 2.43, 2.99], "Cu": [2.83, 2.83, 3.42, 3.42, 3.48, 3.48]}, "guest_Voronoi_volume_A3": 18.1, "largest_move_of_the_host_A": 0.47}}], "at_the_interface": [{"form": "in place of Al, 1.9 Å from the plane", "such_places_per_nm2": 0.93, "r²SCAN": {"site_without_the_guest": {"neighbours": "3 N at a mean 1.99 Å", "Voronoi_volume_A3": 12.1}, "guest_off_that_site_A": 1.4, "guest_to_neighbours_A": {"Al": [2.29, 2.65, 2.83, 2.84], "N": [2.9, 2.92, 3.38, 3.53]}, "guest_Voronoi_volume_A3": 18.1, "largest_move_of_the_host_A": 0.96, "segregation_energy_eV": -0.97}}, {"form": "off its site, 1.7 Å from the plane, with one Al site left empty 1.5 Å away", "such_places_per_nm2": 0.93, "r²SCAN": {"site_without_the_guest": {"neighbours": "3 N at a mean 2.01 Å and 3 Cu at a mean 2.94 Å", "Voronoi_volume_A3": 12.3}, "guest_off_that_site_A": 1.54, "guest_to_neighbours_A": {"Cu": [2.33, 2.59], "Al": [2.34, 2.4, 2.92], "N": [2.82, 2.83, 3.11]}, "guest_Voronoi_volume_A3": 16.2, "largest_move_of_the_host_A": 1.11, "guest_Bader_charge_e": -0.89, "segregation_energy_eV": -0.75}}, {"form": "off its site, 1.6 Å from the plane, with one Al site left empty 1.7 Å away", "such_places_per_nm2": 0.93, "r²SCAN": {"site_without_the_guest": {"neighbours": "3 N at a mean 1.94 Å and 7 Al at a mean 2.85 Å", "Voronoi_volume_A3": 12.2}, "guest_off_that_site_A": 1.72, "guest_to_neighbours_A": {"Cu": [2.26], "Al": [2.31, 2.36], "N": [2.65, 2.87, 3.07]}, "guest_Voronoi_volume_A3": 17.0, "largest_move_of_the_host_A": 0.42, "guest_Bader_charge_e": -0.89, "segregation_energy_eV": -0.69}}, {"form": "in place of Al, 2.2 Å from the plane (the roomiest site)", "such_places_per_nm2": 0.93, "r²SCAN": {"site_without_the_guest": {"neighbours": "2 Cu at a mean 2.62 Å and 10 Al at a mean 2.91 Å", "Voronoi_volume_A3": 16.5}, "guest_off_that_site_A": 0.69, "guest_to_neighbours_A": {"Al": [2.36, 2.4, 2.42], "Cu": [3.03, 3.35, 3.71], "N": [3.04, 3.08, 3.13]}, "guest_Voronoi_volume_A3": 18.4, "largest_move_of_the_host_A": 1.2, "segregation_energy_eV": -0.68}}, {"form": "in place of Al, 1.7 Å from the plane", "such_places_per_nm2": 0.93, "r²SCAN": {"site_without_the_guest": {"neighbours": "3 N at a mean 1.99 Å and 8 Al at a mean 2.85 Å", "Voronoi_volume_A3": 11.8}, "guest_off_that_site_A": 1.48, "guest_to_neighbours_A": {"Cu": [2.32, 2.79], "Al": [2.36, 2.51, 2.64, 2.81], "N": [2.76, 2.86, 3.12]}, "guest_Voronoi_volume_A3": 15.8, "largest_move_of_the_host_A": 1.1, "guest_Bader_charge_e": -0.95, "segregation_energy_eV": -0.62}}, {"form": "in place of Al, 1.8 Å from the plane", "such_places_per_nm2": 0.93, "r²SCAN": {"site_without_the_guest": {"neighbours": "3 N at a mean 1.99 Å and 2 Cu at a mean 2.61 Å", "Voronoi_volume_A3": 11.7}, "guest_off_that_site_A": 1.25, "guest_to_neighbours_A": {"Cu": [2.34, 2.66], "Al": [2.44, 2.97], "N": [2.96, 2.99, 3.05]}, "guest_Voronoi_volume_A3": 17.7, "largest_move_of_the_host_A": 0.99, "guest_Bader_charge_e": -0.82, "segregation_energy_eV": -0.59}}, {"form": "in place of Al, 1.8 Å from the plane (the tightest site)", "such_places_per_nm2": 0.93, "r²SCAN": {"site_without_the_guest": {"neighbours": "3 N at a mean 1.98 Å, 2 Cu at a mean 2.50 Å and 7 Al at a mean 2.84 Å", "Voronoi_volume_A3": 10.7}, "guest_off_that_site_A": 1.48, "guest_to_neighbours_A": {"Cu": [2.25], "Al": [2.33, 2.63, 2.67], "N": [2.81, 2.84, 3.46, 3.5]}, "guest_Voronoi_volume_A3": 16.3, "largest_move_of_the_host_A": 1.45, "segregation_energy_eV": 0.56}}], "lowest_form": {"segregation_energy_eV": {"r²SCAN": -0.97, "PBEsol": -0.96, "RPBE": -1.17}, "agreement": "The methods agree on the sign. In r²SCAN, PBEsol and RPBE the interface binds the guest. They span 0.21 eV, or 18% of the largest."}, "cohesion": {"method": "The cell is parted between its two materials by 13 Å of vacuum, with a dipole correction, and relaxed. The change in the work of separation is the guest's energy on the faces less that in its lowest form at the interface (Rice and Wang's measure), so a positive one strengthens it and a negative one embrittles it. This is ideal brittle parting, with no plasticity, and it matters only as far as the guest gathers there. r²SCAN relaxed 5 of the potential's forms on the faces. The two materials stay joined at the cell's second interface.", "lab_check": "This sort missed its lab check, of the sign of a guest's effect on adhesion. With the guest in the lowest form that counted on either face, r²SCAN (in some cases r²SCAN+rVV10) had the right sign in 12 of 13 cases where it lowers a measured adhesion, and in 6 of 11 where it raises one (3 of 11 before we found values on oxides' faces unsound, and stopped counting them). With the guest kept on the wire's face those were 9 of 13 and 9 of 11. Most of the measurements are loose, and a bare face can be far more reactive than a real one.", "doubts": ["Some of these results are doubtful; see the notes after them."], "with_the_guest_on_the_face_of_the_wire": {"form": "0.4 Å beyond the outermost plane of the face of CuAl2, with one Al site left empty 2.0 Å away", "r²SCAN": {"site_without_the_guest": {"neighbours": "5 Al at a mean 2.77 Å and 1 Cu at a mean 2.76 Å"}, "guest_off_that_site_A": 2.02, "guest_to_neighbours_A": {"Al": [2.32, 2.4]}, "largest_move_of_the_host_A": 1.41, "change_in_work_function_eV": -0.02, "segregation_energy_eV": -3.58}, "change_in_work_of_separation_eV_per_guest": {"r²SCAN": -2.61, "PBEsol": -2.57, "RPBE": -2.24}, "at_this_coverage": {"r²SCAN": {"J_m2": -0.39, "percent_of_the_clean_work": -7.0}}, "agreement": "The methods agree on the sign. In r²SCAN, PBEsol and RPBE it lowers the work of this parting, which may not be the easiest. They span 0.37 eV, or 14% of the largest."}, "with_the_guest_on_the_face_of_the_other_material": "No form there counted, so there's no value, though that parting may be the easier one.", "notes_on_the_results": {"doubts": ["Relaxed again without the guest, the host of the form on the CuAl2 ends in another form, 0.56 eV below the clean parted cell in r²SCAN. The guest's energies there count from that host. If it takes that form only once the guest has gone, they're too high by as much.", "A form on the faces that relaxed about 0.1 eV lower isn't counted, since in it the host slid or rebuilt.", "A form that counts on the faces moves three or more of the host's atoms by over 0.6 Å in this narrow cell, so its energy may depend on the coverage. ", "The host's moves on the faces count from a stored cell, which moves by up to 1.5 Å with no guest.", "The clean CuAl2 parts more easily within itself, so this isn't where the joint would break, and its own atoms may also gain by staying on the other face.", "So its faces are metastable, and the value of a guest that disturbs them is unsure by up to about 1.8 eV."]}}, "structure": {"about": "The lowest form at the interface, relaxed in r²SCAN, in Å, from the guest outwards. The interface is normal to z.", "cell": [[6.001, 6.001, 0.0], [-12.001, 6.001, 0.0], [1.547, -1.258, 23.651]], "atoms": "Cl 0.00 0.00 0.00; Al 0.32 1.44 -1.75; Al 1.83 1.34 1.38; Al 1.34 -2.27 -1.02; Al -1.13 2.25 1.32; N 1.51 -0.19 2.47; N -1.48 0.69 2.42; Al -2.12 -1.24 -1.66; Al 2.55 -1.35 1.31; Cu -2.53 1.57 -1.10; Al 3.10 0.54 -0.93; Al -3.03 0.33 1.35; N -0.59 -2.24 2.45; N 0.62 2.57 2.35; Al 0.55 -3.28 1.33; Al -2.12 -2.62 1.36; Cu -0.40 3.60 -0.67; Cu -1.08 -3.47 -0.74; Al 1.69 -0.61 -3.25; Al 2.12 3.06 -0.75; Al -1.52 0.62 -3.46; Ta 0.20 0.99 3.80; Al -0.26 -2.59 -3.17; Ta -1.77 -0.98 3.80; Ta 1.01 -1.78 3.81; Cu -4.26 -0.48 -0.63; N -3.35 -1.42 2.36; N 2.26 -3.03 2.32; Cu 3.65 -1.59 -1.98; N 3.44 1.79 2.40; Cu 0.67 1.43 -4.30; N -2.14 3.44 2.45; Al -0.33 3.54 -3.29; Al 2.79 2.32 -3.22; Al 4.64 0.62 1.30; Ta 3.03 0.20 3.87; N 4.21 -1.01 2.36; Ta -2.61 1.83 3.83; N -4.23 1.36 2.45; Cu 0.81 -4.61 -2.00; Cu -2.27 -1.57 -4.29; Cu 3.17 -3.92 -1.16; Cu -2.25 4.36 -2.01; Al -3.32 2.51 -3.32; Ta 2.22 3.00 3.85; Al -1.76 4.93 1.32; Al -4.34 -0.68 -3.21; Ta -0.57 3.80 3.87; N 1.41 -0.20 5.27; N -1.39 0.61 5.27; Al -5.00 -1.80 1.35; Ta -0.97 -3.80 3.86; Al 2.66 -3.52 -3.43; Al -0.23 -0.54 -5.59; Al -5.17 1.38 -1.75; Al 3.52 -4.28 1.25; Al 4.70 0.45 -3.19; N -0.58 -2.19 5.28; Al 5.73 -0.60 -0.84; Cu -4.46 3.64 -1.32; N 0.62 2.59 5.28; Al -5.71 1.00 1.29; Cu 3.67 -1.52 -4.47; Ta -4.58 -0.21 3.87; Ta 3.82 -2.61 3.85; Al 5.49 -2.18 1.43; Cu 5.30 -3.09 -0.69; Ta 1.83 -4.59 3.85; Al 2.60 0.40 -5.70; Al -1.35 2.43 -5.64; Cu 0.68 -4.57 -4.45; Al 1.68 -2.49 -5.67; N -3.37 -1.39 5.28; N 2.22 -2.99 5.28; Al -3.30 0.45 -5.60; N 3.42 1.81 5.29; N -6.17 -0.61 2.42; N -2.18 3.41 5.30; Al 1.62 3.52 -5.44; Al -1.41 -3.67 -5.45; Cu -2.34 4.47 -4.47; N 6.24 1.03 2.36; N 5.03 -3.82 2.40; Ta 0.21 1.00 6.72; N 4.22 -1.01 5.30; Ta -3.38 4.59 3.84; N -4.19 1.41 5.30; N 3.05 -5.80 2.41; Al 5.65 -2.56 -3.20; Ta 5.81 -0.59 3.88; Cu -5.35 1.39 -4.32; Ta -1.78 -0.99 6.73; Ta 1.02 -1.80 6.73; Ta -5.37 2.60 3.84; Cu -7.06 0.22 -0.65; Cu 0.65 1.59 -6.91; Cu -2.27 -1.47 -6.76; Ta 3.02 0.20 6.72; Ta -2.58 1.81 6.75; Al 7.40 -0.26 1.46; N 6.97 -1.75 2.49; Ta 2.22 3.01 6.73; Ta -0.58 3.80 6.76; Ta -0.98 -3.79 6.74; Al -4.42 3.47 -5.51; Al -0.18 -2.46 -7.58; Al 5.75 -0.67 -5.51; Cu 3.74 -1.69 -6.88; Al 4.65 -3.65 -5.53; Al -7.46 0.50 -3.14; Ta -4.58 -0.19 6.76; N -6.19 -0.59 5.31; Ta 3.83 -2.60 6.75; N 5.02 -3.80 5.30; N 6.23 1.01 5.30; Al -1.27 0.42 -8.14; Cu 0.75 -4.61 -6.82; N 1.40 -0.19 8.15; N -1.38 0.60 8.17; Al 2.73 -5.51 -5.61; Al 7.63 -0.65 -3.30; Ta -7.37 0.60 3.87; Ta 1.83 -4.60 6.74; Al -6.30 -0.60 -5.47; N 3.02 -5.80 5.30; Al 2.92 2.42 -7.57; Al 8.43 -0.09 -0.78; N -0.58 -2.19 8.17; Cu -2.31 4.53 -6.86; N 0.61 2.60 8.15; Al -3.29 2.43 -7.65; Al -0.02 3.91 -7.85; Cu -5.34 1.27 -6.84; Ta -3.38 4.60 6.77; Ta 5.82 -0.60 6.75; N -3.37 -1.39 8.17; N 7.02 -1.79 5.30; N 2.22 -3.00 8.16; Al 4.66 0.42 -7.68; N 3.41 1.82 8.15; Ta -5.38 2.60 6.76; Al 1.44 0.51 -8.95; N -2.19 3.41 8.20; N 4.21 -1.00 8.16; N -4.19 1.41 8.19; Al 2.56 -3.37 -8.33; Al -3.89 -0.41 -8.57; Cu -1.86 -1.90 -9.29; Ta 0.23 1.01 9.63; Cu 0.81 -1.79 -9.65; Ta 1.06 -1.80 9.63; Ta -1.77 -1.02 9.65; Cu 3.30 -1.13 -9.28; Cu -0.44 2.25 -9.75; Ta 3.00 0.21 9.56; Ta -7.38 0.60 6.77; Ta -2.59 1.81 9.65; Cu 0.45 -4.34 -9.25; Cu 1.80 3.18 -9.59; N -6.18 -0.59 8.19; Ta 2.21 3.01 9.59; Cu -2.83 1.63 -9.76; N 6.20 1.02 8.16; N 5.02 -3.79 8.20; Ta -0.57 3.82 9.66; Ta -1.02 -3.78 9.67; Al -6.11 3.49 -7.74; N 3.03 -5.81 8.20; Cu -2.14 4.35 -9.31; Ta 3.79 -2.58 9.65; Ta -4.59 -0.21 9.67; Al 3.94 1.60 -9.92; Ta 1.82 -4.62 9.61; Al -4.08 5.73 -8.29; Al -7.47 0.61 -7.96; N 7.02 -1.79 8.20; Cu -5.59 1.37 -9.37; N 1.44 -0.20 10.99; N -1.37 0.60 11.07; Cu -4.53 3.54 -9.62; Ta 5.79 -0.55 9.63; N -0.50 -2.16 11.06; N 0.64 2.61 11.02; Al 5.72 -0.76 -9.85; N 3.33 1.81 10.97; N -3.38 -1.44 11.06; N 2.20 -3.07 11.03; Al 1.45 1.49 -11.52; N -2.13 3.38 11.01; Al -1.62 0.67 -11.61; N 4.15 -0.93 10.99; Al -1.00 -2.17 -11.62; N -4.16 1.36 11.03; Ta 4.64 -5.41 9.70; Al 1.83 -3.00 -11.57; Ta 6.63 -3.39 9.67; Al 3.75 -0.73 -11.64; Al 0.67 4.24 -11.48; Al -2.47 3.55 -11.60; Al -4.58 1.39 -11.60; N -6.17 -0.58 11.01; N 6.20 1.07 10.95; N 3.03 -5.75 11.01; Cu -4.02 5.58 -10.85; N 5.04 -3.77 11.22; Cu 5.85 1.05 -11.47; Ta 8.62 -1.41 9.72; N 6.91 -1.77 10.98; Al -7.53 0.33 -10.80; Al -6.89 2.93 -11.19"}, "notes_on_the_results": {"doubts": ["The clean interface is only metastable. ", "A form that counts at the interface moves three or more of the host's atoms by over 0.6 Å in this narrow cell, so its energy may depend on the coverage. "]}, "run_times": ["relaxations with the learned potential PET-MAD, which propose the guest's sites, 3 runs (96 to 210 atoms): 79 to 1,505 s each on 16 vCPUs (AMD EPYC, Intel Xeon).", "r²SCAN relaxation, 9 runs (96 atoms): 94 to 552 s each on 8 vCPUs (AMD EPYC, Intel Xeon).", "r²SCAN single point, with a search for lower electronic states, in the DFT code, 2 runs (96 atoms): 359 to 745 s each on 8 vCPUs (AMD EPYC, Intel Xeon).", "PBEsol stresses of the perfect crystal, for its lattice, in the DFT code (6 atoms): 51 s on 16 vCPUs (AMD EPYC).", "PBEsol single point, with a search for lower electronic states, in the DFT code, 2 runs (96 atoms): 172 to 186 s each on 8 vCPUs (AMD EPYC, Intel Xeon).", "RPBE stresses of the perfect crystal, for its lattice, in the DFT code (6 atoms): 49 s on 16 vCPUs (AMD EPYC).", "RPBE single point, with a search for lower electronic states, in the DFT code, 2 runs (96 atoms): 235 to 327 s each on 8 vCPUs (AMD EPYC, Intel Xeon).", "r²SCAN relaxation, 18 runs (210 atoms): 349 to 2,306 s each on 16 vCPUs (AMD EPYC, Intel Xeon).", "r²SCAN single point, with a search for lower electronic states, in the DFT code (210 atoms): 1,476 s on 16 vCPUs (AMD EPYC).", "r²SCAN single point, with a search for lower electronic states, in the DFT code, 9 runs (210 atoms): 57 to 171 s each on one H100.", "PBEsol single point, with a search for lower electronic states, in the DFT code, 3 runs (210 atoms): 42 to 66 s each on one H100.", "PBEsol single point, with a search for lower electronic states, in the DFT code, 2 runs (210 atoms): 39 to 62 s each on one H200.", "RPBE single point, with a search for lower electronic states, in the DFT code, 3 runs (210 atoms): 32 to 73 s each on one H100.", "RPBE single point, with a search for lower electronic states, in the DFT code, 2 runs (210 atoms): 31 to 64 s each on one H200.", "r²SCAN relaxation (210 atoms): 38 s on one H200.", "r²SCAN relaxation, 6 runs (210 atoms): 23 to 51 s each on one H100.", "r²SCAN single point, with a search for lower electronic states, in the DFT code (210 atoms): 153 s on one H200."]}